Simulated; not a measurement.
{"formula": "GeTe", "space_group": "Pmmn", "property": "phonon spectrum", "method": {"name": "harmonic phonons by finite displacements in r²SCAN+rVV10", "program": "Our DFT code for the forces and phonopy 4.13 for the interpolation, with our own scripts for the force constants and sums", "known_error": "In our tests of r²SCAN, 11 of 136 crystals with a measured structure had an imaginary mode, and in 7 crystals whose lowest mode was at 20i to 73i cm⁻¹, VASP's lay within 9 cm⁻¹ of it."}, "notes": ["The force constants are from frozen waves at 9 distinct wavevectors, on a superlattice that is at least 11 Å across.", "The zone's boundary is listed only where a wave doubles the cell.", "The dispersion's lines are in the reciprocal axes of the conventional cell, and run from Γ up to the wave that doubles the primitive cell. A point with * is interpolated, which is least sure for the lowest branches, and can make a real mode imaginary. Without the LO–TO splitting, its longitudinal modes may be too low at ζ = 0, and any interpolated point is less sure.", "A negative frequency is an imaginary one.", "Wavevectors q are in the reciprocal axes of the conventional cell.", "The values leave out spin–orbit coupling."], "caution": "Some of these results are doubtful; see the notes after them.", "values": {"has_imaginary_modes": true, "most_imaginary_frequency_cm-1": -98, "most_imaginary_at": "Γ", "highest_frequency_cm-1": 175, "optical_frequencies_at_gamma_cm-1": [-98, -8, 45, 51, 55, 85, 88, 99, 109], "frequencies_at_zone_boundary_cm-1": {"q = (0, 0, 1/2)": [-23, 50, 65, 70, 74, 80, 88, 99, 131, 134, 161, 168], "q = (1/2, 0, 1/2)": [22, 22, 55, 55, 70, 70, 72, 72, 94, 94, 103, 103], "q = (0, 1/2, 0)": [42, 42, 43, 43, 80, 80, 92, 92, 111, 111, 131, 131], "q = (1/2, 0, 0)": [55, 55, 68, 68, 85, 85, 97, 97, 132, 132, 160, 160], "q = (1/2, 1/2, 1/2)": [66, 66, 67, 67, 85, 85, 100, 100, 109, 109, 123, 123], "q = (0, 1/2, 1/2)": [78, 78, 89, 89, 107, 107, 122, 122, 138, 138, 174, 174], "q = (1/2, 1/2, 0)": [89, 89, 92, 92, 112, 112, 113, 113, 134, 134, 172, 172]}, "dispersion_cm-1": {"(ζ, 0, 0)": {"ζ = 0": [-98, -8, 0, 0, 0, 45, 51, 55, 85, 88, 99, 109], "ζ = 1/8*": [-73, 28, 42, 43, 51, 54, 64, 69, 80, 94, 105, 112], "ζ = 1/4*": [50, 50, 56, 67, 68, 70, 76, 83, 105, 114, 127, 128], "ζ = 3/8*": [45, 57, 68, 75, 80, 83, 90, 94, 125, 127, 150, 151], "ζ = 1/2": [55, 55, 68, 68, 85, 85, 97, 97, 132, 132, 160, 160]}, "(0, ζ, 0)": {"ζ = 0": [-98, -8, 0, 0, 0, 45, 51, 55, 85, 88, 99, 109], "ζ = 1/8*": [-80, 11, 13, 26, 35, 46, 56, 64, 85, 92, 104, 109], "ζ = 1/4*": [24, 25, 36, 47, 50, 52, 69, 78, 86, 106, 111, 116], "ζ = 3/8*": [35, 35, 47, 49, 68, 85, 86, 88, 98, 113, 117, 131], "ζ = 1/2": [42, 42, 43, 43, 80, 80, 92, 92, 111, 111, 131, 131]}, "(0, 0, ζ)": {"ζ = 0": [-98, -8, 0, 0, 0, 45, 51, 55, 85, 88, 99, 109], "ζ = 1/8*": [-86, -49, 19, 32, 37, 59, 61, 63, 94, 95, 111, 119], "ζ = 1/4*": [-66, -43, 41, 49, 60, 62, 80, 94, 101, 114, 135, 141], "ζ = 3/8*": [-48, 35, 55, 58, 76, 80, 93, 94, 120, 130, 154, 160], "ζ = 1/2": [-23, 50, 65, 70, 74, 80, 88, 99, 131, 134, 161, 168]}}, "density_of_states": {"bin_width_cm-1": 10, "percent_of_modes": [0, 1, 1, 2, 3, 7, 9, 11, 12, 11, 10, 8, 7, 4, 4, 4, 3, 0], "percent_imaginary": 1.9}, "mean_frequency_cm-1": null, "zero_point_energy_meV_per_atom": null, "vibrational_entropy_J_per_K_mol_atoms": null, "isochoric_heat_capacity_J_per_K_mol_atoms": null}, "measured": ["Measured on GeTe (rhombohedral, R3m): highest zone-centre phonon 123 cm⁻¹ (A1 mode, Raman).", "Measured on GeTe (rhombohedral, R3m): highest zone-centre phonon 122 cm⁻¹ (A1 mode, Raman)."], "structure": {"origin_choice": 2, "cell": {"a": 4.188, "b": 5.954, "c": 4.285}, "sites": [["Ge", "2a", 0.25, 0.25, 0.1928], ["Te", "2b", 0.25, 0.75, 0.2515]], "relaxed_in": "r²SCAN+rVV10", "starting_structure": "a calculated one from the Alexandria database"}, "ground_state": {"method": "r²SCAN+rVV10", "program": "our DFT code", "energy_above_hull_meV_per_atom": 46, "magnetic_order": "none"}, "notes_on_the_results": {"notes": ["No Born charges could be had, so the LO–TO splitting is left out near Γ, and the top of each band of modes may be too low. So may the highest frequency, and any gap between the bands may be too wide or not be real.", "There are imaginary modes at 2 of the 9 wavevectors that were calculated. The lowest calculated mode is 98i cm⁻¹ at Γ. It has 64% of its kinetic energy on Ge and 36% on Te, and moves the atoms mostly along b. Ge moves furthest. So the crystal would distort at 0 K, unless zero-point motion prevents it. Heat can make such a structure stable, which harmonic phonons can't show.", "The sums over the modes don't count as values, since they need every mode to be real. With every imaginary mode, which is 1.9% of all, taken as a real one of the same size, the sums over the zone give a mean frequency of 94 cm⁻¹, a zero-point energy of 17.5 meV per atom, and at 298 K an entropy of 46.8 and a heat capacity of 24.5 J/(K·mol of atoms).", "The remaining notes are on the crystal's structure and ground state.", "The crystal lies 46 meV per atom above another structure of this formula, one from Alexandria in space group R-3m, whose strongest bonds, judged by their lengths, form layers.", "Another structure of this formula, one from the Materials Project in space group R3m, lies 21 meV per atom below the crystal.", "In r²SCAN+rVV10, a gap as narrow as this crystal's is often half the real one, or less."]}, "run_times": {"this_property": ["Our DFT code, r²SCAN+rVV10 single point, 7 runs (4 atoms, 512 k-points): 11 to 21 s each on 4 vCPUs (AMD EPYC), summing to 2.3 min.", "Our DFT code, r²SCAN+rVV10 single point, 22 runs: from 12 s (8 atoms, 256 k-points) to 32 s (16 atoms, 128 k-points) on 16 vCPUs, summing to 6.5 min.", "phonopy, phonon spectrum and thermal properties from given force constants (4 atoms): 2 s on 4 vCPUs (AMD EPYC).", "phonopy, phonon density of states from given force constants (4 atoms): 2 s on 4 vCPUs (AMD EPYC).", "phonopy, phonon dispersion from given force constants (4 atoms): 2 s on 4 vCPUs (AMD EPYC).", "Together these used 1.9 vCPU-hours."]}}